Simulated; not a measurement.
{"formula": "PtCu2Au", "space_group": "Pmmm", "property": "optical response and colour of a metal", "method": {"name": "r²SCAN", "program": "dft", "known_error": "In our tests on 21 metals, its reflectance near 633 nm missed the measured one by 4 percentage points in the median, but by 19 to 28 in copper, TiN and AuAl₂, and in an earlier test by 38 in VN."}, "notes": ["The spectrum is that of independent particles, without local fields or spin–orbit coupling. The free electrons' damping isn't calculated, but taken as 0.1 eV. The transitions between bands are smeared by 0.1 eV, and their lifetimes, which would smooth peaks and dips, are left out.", "A reflectance is a flat surface's at normal incidence, and the colour is that of its mirror reflection in daylight. They and ε are means over polarisations. The film is free-standing and has that mean ε, and the sunlight is AM1.5G. The sphere is far smaller than the wavelength, and a value for a range is a mean over photon energy.", "r²SCAN puts the filled d bands of Cu and Au too high, so any transitions from them begin too low, in a true metal by some tenths of an eV.", "The lowest plasmon is taken as the first energy at which ε₁ rises through zero with an ε₂ under 2, or under 5 if that zero is sharp."], "structure": {"cell": {"a": 2.827, "b": 3.509, "c": 5.629}, "sites": [["Pt", "1a", 0, 0, 0], ["Cu", "2t", 0.5, 0.5, 0.2393], ["Au", "1c", 0, 0, 0.5]], "relaxed_in": "r²SCAN", "starting_structure": "a calculated one from the Alexandria database"}, "values": {"unscreened_plasma_energy_of_free_electrons_eV": 6.47, "least_unscreened_plasma_energy_over_polarisations_eV": 6.21, "polarisation_of_plasmon_and_onset": "none, as they are those of the mean ε", "lowest_plasmon_eV": null, "interband_onset_eV": null, "reflectance_percent": {"450 nm": 57, "550 nm": 63, "633 nm": 66, "650 nm": 66}, "permittivity_at_633_nm": {"ε1": -9.9, "ε2": 22}, "interband_ε2": {"0.5 eV": 38, "0.75 eV": 25, "1 eV": 22, "1.25 eV": 22, "1.5 eV": 23, "2 eV": 20, "3 eV": 10, "5 eV": 5.9}, "plasmonic_quality_−ε1/ε2_at_633_nm": 0.45, "colour_CIELAB": {"L*": 83, "a*": 0, "b*": 5, "C*": 5}, "sunlight_absorbed_by_an_opaque_piece_percent": 33, "daylight_through_a_10_nm_film_percent": 24, "width_of_hyperbolic_range_eV": 0.0, "absorption_of_a_small_sphere_in_water_um2_per_um3": {"400 to 700 nm": 19, "700 to 1350 nm": 4.8}, "mean_interband_ε2_from_800_to_2500_nm": 24}, "ground_state": {"method": "r²SCAN", "program": "dft", "energy_above_hull_meV_per_atom": 0, "magnetic_order": "none"}, "notes_on_the_results": {"notes": ["The free electrons' plasma energy is 6.47 eV (6.4 along a, 6.8 along b and 6.2 along c). The mean ε₁ first rises through zero at 6.65 eV, but with an ε₂ of 4.4 that is too damped to count as a plasmon. With such a loss a zero counts only if its width is under a fifth of its energy, and this one's width is more than that energy. The mean ε has no plasmon up to 24 eV.", "The mean ε₂ of the transitions between bands is already over 1 at 0.3 eV, the lowest energy that is looked at, so no onset is given.", "At 633 nm, depending on the polarisation, it reflects 64% along a, 66% along b and 67% along c, a contrast of 3 points.", "The absorption of a small sphere of it in water has no strong, clear peak between 0.5 and 5 eV, but rises to 76 μm² per μm³ by 5 eV. The sphere's plasmon needs ε₁ near −3.5 and a small ε₂.", "From 5.39 eV to 7.72 eV, ε₁ is negative for one polarisation and positive for another, and that is the widest of several such stretches. But to count as hyperbolic it has to be larger in size than ε₂ in both, and no such range is 0.05 eV wide. Within that stretch it comes nearest at 6.00 eV, where ε is −0.79 + 5.2i along a, 0.68 + 4.4i along b and −0.74 + 4.7i along c."]}, "run_times": {"this_property": ["r²SCAN single point with independent-particle optics (4 atoms, 1,080 k-points, 540-point k-mesh for the optics, 64 bands, k·p interpolation between the k-points): 1.8 min on 4 vCPUs (AMD EPYC)."]}}